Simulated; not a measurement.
{"material": "amorphous Ga₀.₆Nb₀.₄O₁.₉ on GaN", "family": "amorphous insulators on GaN and silicon carbide", "design": {"channel": "GaN", "host": "Ga", "guest": "Nb", "share": 0.4, "nitrogen": 0}, "what": "one cell of amorphous Ga₀.₆Nb₀.₄O₁.₉", "formula": "Ga23Nb15O72", "method": "Quenched from the melt with the learned potential PET-MAD, which also gave the vibrations, and relaxed with its cell in r²SCAN (our DFT code). The gap with vibrations is from one snapshot, so its difference from the gap at rest is noisy. A gap is at Γ. It passes over one filled level for every 20 anions, and up to as many empty ones that are spread over fewer than ten atoms. The optical permittivity is from r²SCAN in VASP.", "check_against_measurements": {"summary": "Barriers for holes were compared with 18 photoemission values from three groups, mostly of simple oxides on GaN. A change of insulator within one group's values was 0.63 eV off, against 1.03 eV for predicting no change, but among the metal oxides alone it was hardly better than predicting no change. Barriers for electrons failed the same check (1.6 eV off, no better than no change), and oxynitrides, the interface's own dipole and the other properties are unchecked.", "properties": {"barrier for holes": {"bar": "missed, with an error in a change of 0.63 eV, where 0.5 was allowed and predicting no change gives 1.03", "least_change_taken_as_resolved": "0.65 eV"}}, "failed": {"barrier for electrons": "an error in a change of 1.63 eV, against a bar of 0.50 and 1.60 for predicting no change"}}, "known_limit": "Against 12 measured cases on GaN and SiC, ten of this method's conduction edges were within about 0.8 eV, as often high as low. MgO's was about 3 eV too low, and that of an oxide of Al and Ti 1.5 eV too high. So a change in the barrier for electrons between insulators was no better than predicting none.", "caveats": ["By our own rule, a cell is partly crystallised if its cations' strongest Bragg peak is over half a perfect crystal's. Glassy ones have 0.15 to 0.4 of it, and some lie between.", "The hybrid's gaps of these glasses can miss those of real films by about 2 eV either way. Silica's is 9.9 eV against a measured 8.9 (Afanas'ev and Stesmans, 2000), and MgO's barriers on GaN are 2.3 eV for holes and 0.1 for electrons, against a measured 1.2 and 2.8 (Supardan and colleagues, 2019)."], "quench_ps": 14.4, "partly_crystallised": false, "density_g_cm3": 4.097, "optical_permittivity_zz": 3.302, "gap_ev": {"r2scan": 3.745, "hse06": 4.834, "dielectric_dependent_pbe0": 6.104, "dielectric_dependent_pbe0_with_vibrations": 5.693}, "cations": {"Ga": {"anions_around": 4.348, "median_bond_angstrom": 1.88}, "Nb": {"anions_around": 5.667, "median_bond_angstrom": 1.957}}, "largest_force_left_ev_angstrom": 0.019, "structure_from_learned_potential": {"lattice_angstrom": [[11.985, 0.0, 0.0], [0.0, 11.985, 0.0], [0.0, 0.0, 11.985]], "sites_fractional": [["O", 0.643, 0.3892, 0.6381], ["Ga", 0.8466, 0.4895, 0.1157], ["O", 0.4697, 0.8938, 0.6429], ["O", 0.454, 0.645, 0.7326], ["Ga", 0.4354, 0.0025, 0.1788], ["O", 0.6054, 0.5934, 0.5734], ["Ga", 0.6809, 0.3602, 0.9093], ["O", 0.271, 0.9937, 0.7305], ["O", 0.2071, 0.4056, 0.4945], ["Nb", 0.4279, 0.6241, 0.5845], ["O", 0.5674, 0.2342, 0.5257], ["Nb", 0.1738, 0.768, 0.4613], ["O", 0.4391, 0.0817, 0.8856], ["Nb", 0.9556, 0.5452, 0.763], ["O", 0.0878, 0.8607, 0.375], ["O", 0.3449, 0.2179, 0.4654], ["O", 0.6746, 0.7273, 0.7281], ["Nb", 0.6634, 0.7277, 0.4894], ["Ga", 0.4932, 0.3441, 0.6029], ["O", 0.4858, 0.1429, 0.2759], ["O", 0.8429, 0.6415, 0.0762], ["Ga", 0.0576, 0.2157, 0.2055], ["Ga", 0.7455, 0.8941, 0.0346], ["O", 0.0506, 0.514, 0.6499], ["Nb", 0.958, 0.0108, 0.9617], ["O", 0.6845, 0.8015, 0.1394], ["O", 0.1126, 0.2416, 0.0657], ["O", 0.0637, 0.6554, 0.478], ["Ga", 0.6092, 0.9902, 0.6019], ["Ga", 0.4213, 0.8947, 0.4679], ["O", 0.0683, 0.2825, 0.8048], ["O", 0.7673, 0.7938, 0.9197], ["O", 0.6972, 0.0148, 0.9519], ["O", 0.2771, 0.7214, 0.3554], ["O", 0.918, 0.0532, 0.4389], ["Nb", 0.1632, 0.9953, 0.6112], ["O", 0.4381, 0.8405, 0.1317], ["Nb", 0.8392, 0.7918, 0.7738], ["O", 0.8423, 0.8808, 0.6484], ["Ga", 0.0494, 0.0068, 0.3669], ["O", 0.7379, 0.0843, 0.599], ["Ga", 0.1937, 0.5075, 0.6042], ["Nb", 0.9753, 0.3192, 0.9403], ["O", 0.6228, 0.481, 0.8245], ["O", 0.8659, 0.2468, 0.6815], ["O", 0.5787, 0.028, 0.7514], ["O", 0.8107, 0.675, 0.5309], ["Nb", 0.5922, 0.1175, 0.9043], ["Ga", 0.8799, 0.0152, 0.5873], ["O", 0.4509, 0.8423, 0.867], ["O", 0.6568, 0.2296, 0.8087], ["O", 0.6719, 0.8764, 0.5179], ["O", 0.9526, 0.391, 0.0823], ["Ga", 0.9139, 0.2169, 0.414], ["O", 0.1972, 0.8335, 0.1567], ["O", 0.5841, 0.3553, 0.2169], ["O", 0.6736, 0.7131, 0.3421], ["O", 0.7043, 0.4743, 0.0317], ["O", 0.387, 0.9291, 0.3143], ["O", 0.7621, 0.5287, 0.2406], ["O", 0.2671, 0.6423, 0.5759], ["O", 0.277, 0.2419, 0.903], ["O", 0.1069, 0.9964, 0.9888], ["Ga", 0.5442, 0.7345, 0.1058], ["O", 0.7868, 0.2768, 0.4723], ["O", 0.8814, 0.9488, 0.0796], ["Ga", 0.5464, 0.7314, 0.8219], ["Nb", 0.7317, 0.2517, 0.6113], ["Ga", 0.32, 0.8086, 0.2357], ["O", 0.2974, 0.0642, 0.1171], ["O", 0.8365, 0.3543, 0.8907], ["O", 0.4077, 0.2773, 0.7087], ["O", 0.9259, 0.2409, 0.2691], ["O", 0.0908, 0.8658, 0.6001], ["O", 0.4808, 0.7427, 0.4839], ["Ga", 0.2601, 0.2016, 0.048], ["Nb", 0.2612, 0.2908, 0.7598], ["Ga", 0.0208, 0.2231, 0.6675], ["Nb", 0.4227, 0.9619, 0.7756], ["O", 0.1541, 0.0707, 0.4686], ["O", 0.3735, 0.287, 0.1111], ["O", 0.0741, 0.055, 0.2243], ["O", 0.0268, 0.2584, 0.5126], ["O", 0.1639, 0.2566, 0.3113], ["O", 0.5237, 0.6055, 0.1786], ["O", 0.0124, 0.0639, 0.6597], ["O", 0.5841, 0.6787, 0.9615], ["O", 0.9262, 0.1631, 0.9526], ["Ga", 0.7344, 0.6341, 0.9662], ["Ga", 0.623, 0.4957, 0.1769], ["Ga", 0.7798, 0.6932, 0.2211], ["Nb", 0.1945, 0.2565, 0.4603], ["O", 0.918, 0.9215, 0.8417], ["O", 0.2482, 0.4414, 0.7348], ["O", 0.2775, 0.888, 0.5228], ["O", 0.8026, 0.6045, 0.8288], ["O", 0.9051, 0.7272, 0.2955], ["O", 0.4258, 0.4729, 0.5547], ["Ga", 0.4784, 0.1574, 0.4281], ["Ga", 0.1699, 0.9746, 0.1282], ["O", 0.5995, 0.2605, 0.003], ["O", 0.1892, 0.2017, 0.6429], ["Ga", 0.9245, 0.6814, 0.4325], ["O", 0.834, 0.4789, 0.672], ["Nb", 0.512, 0.2389, 0.1467], ["Nb", 0.6947, 0.5411, 0.7031], ["O", 0.0175, 0.4815, 0.8851], ["O", 0.5333, 0.0828, 0.0847], ["O", 0.5095, 0.0204, 0.4845], ["O", 0.9705, 0.7066, 0.7579]]}, "structure_after_r2scan": {"lattice_angstrom": [[12.024, 0.251, -0.043], [0.251, 11.754, 0.275], [-0.043, 0.275, 11.912]], "sites_fractional": [["O", 0.6282, 0.3881, 0.6449], ["Ga", 0.8536, 0.4662, 0.1287], ["O", 0.4776, 0.8949, 0.654], ["O", 0.4582, 0.6423, 0.736], ["Ga", 0.4373, 0.002, 0.1781], ["O", 0.6019, 0.5969, 0.5737], ["Ga", 0.7004, 0.3547, 0.9119], ["O", 0.2745, 0.0089, 0.7247], ["O", 0.1915, 0.4235, 0.4849], ["Nb", 0.4218, 0.6333, 0.5868], ["O", 0.5626, 0.2463, 0.5109], ["Nb", 0.1735, 0.7779, 0.4724], ["O", 0.4434, 0.0882, 0.8866], ["Nb", 0.9438, 0.5167, 0.7768], ["O", 0.077, 0.8657, 0.3814], ["O", 0.3339, 0.233, 0.4396], ["O", 0.6714, 0.7301, 0.7304], ["Nb", 0.6647, 0.7315, 0.4936], ["Ga", 0.487, 0.3502, 0.5932], ["O", 0.487, 0.1362, 0.2706], ["O", 0.8502, 0.623, 0.0861], ["Ga", 0.0383, 0.2392, 0.1922], ["Ga", 0.7576, 0.8814, 0.038], ["O", 0.027, 0.4854, 0.6534], ["Nb", 0.9593, 0.0012, 0.9556], ["O", 0.6932, 0.7889, 0.143], ["O", 0.1169, 0.2371, 0.0521], ["O", 0.0718, 0.6508, 0.502], ["Ga", 0.6075, 0.9933, 0.6032], ["Ga", 0.4212, 0.9049, 0.4677], ["O", 0.0716, 0.2705, 0.7968], ["O", 0.7787, 0.7828, 0.9236], ["O", 0.7056, 0.0067, 0.9522], ["O", 0.277, 0.7273, 0.3688], ["O", 0.9129, 0.0611, 0.4392], ["Nb", 0.1655, 0.0058, 0.6059], ["O", 0.4427, 0.8384, 0.1399], ["Nb", 0.8412, 0.7804, 0.7738], ["O", 0.8442, 0.8793, 0.6487], ["Ga", 0.0426, 0.0187, 0.3616], ["O", 0.734, 0.0885, 0.5979], ["Ga", 0.1624, 0.5276, 0.5924], ["Nb", 0.9984, 0.3053, 0.9372], ["O", 0.6209, 0.4761, 0.8349], ["O", 0.8655, 0.2435, 0.6806], ["O", 0.579, 0.0346, 0.7523], ["O", 0.8121, 0.6769, 0.546], ["Nb", 0.5988, 0.1154, 0.9044], ["Ga", 0.8794, 0.018, 0.5889], ["O", 0.4471, 0.8438, 0.8748], ["O", 0.6732, 0.2279, 0.8121], ["O", 0.6694, 0.8845, 0.5116], ["O", 0.9623, 0.3676, 0.091], ["Ga", 0.9006, 0.2275, 0.4101], ["O", 0.1991, 0.8397, 0.1644], ["O", 0.5887, 0.341, 0.2223], ["O", 0.6837, 0.7073, 0.3487], ["O", 0.7154, 0.4606, 0.0402], ["O", 0.3847, 0.9336, 0.315], ["O", 0.7676, 0.5075, 0.2521], ["O", 0.2618, 0.6541, 0.5897], ["O", 0.2785, 0.2551, 0.8934], ["O", 0.1078, 0.9926, 0.9838], ["Ga", 0.5506, 0.7313, 0.1101], ["O", 0.7792, 0.2941, 0.4743], ["O", 0.8912, 0.937, 0.0796], ["Ga", 0.5434, 0.7323, 0.8243], ["Nb", 0.7285, 0.2571, 0.614], ["Ga", 0.3231, 0.81, 0.2432], ["O", 0.2991, 0.0661, 0.1124], ["O", 0.8567, 0.3718, 0.8832], ["O", 0.4012, 0.2726, 0.6923], ["O", 0.9052, 0.2415, 0.2626], ["O", 0.0982, 0.8705, 0.6058], ["O", 0.481, 0.753, 0.4854], ["Ga", 0.2697, 0.2073, 0.0389], ["Nb", 0.257, 0.295, 0.7447], ["Ga", 0.0177, 0.2294, 0.6547], ["Nb", 0.4239, 0.9704, 0.7794], ["O", 0.1486, 0.0814, 0.4585], ["O", 0.379, 0.2918, 0.1005], ["O", 0.0702, 0.0697, 0.2177], ["O", 0.0164, 0.272, 0.4997], ["O", 0.1401, 0.284, 0.297], ["O", 0.5323, 0.5986, 0.1862], ["O", 0.013, 0.0666, 0.6551], ["O", 0.5911, 0.6783, 0.9666], ["O", 0.9244, 0.1601, 0.9442], ["Ga", 0.7408, 0.6249, 0.9746], ["Ga", 0.6308, 0.4826, 0.1848], ["Ga", 0.7888, 0.6732, 0.2316], ["Nb", 0.183, 0.2751, 0.4453], ["O", 0.9244, 0.9076, 0.8408], ["O", 0.2368, 0.4472, 0.7175], ["O", 0.2783, 0.8966, 0.5222], ["O", 0.799, 0.5963, 0.8329], ["O", 0.9161, 0.6918, 0.3081], ["O", 0.4201, 0.4859, 0.5454], ["Ga", 0.4724, 0.1702, 0.4194], ["Ga", 0.1684, 0.9847, 0.1282], ["O", 0.6104, 0.2561, 0.0022], ["O", 0.1831, 0.21, 0.6261], ["Ga", 0.929, 0.667, 0.4529], ["O", 0.8175, 0.4691, 0.6743], ["Nb", 0.518, 0.2362, 0.1406], ["Nb", 0.6849, 0.5401, 0.7092], ["O", 0.04, 0.4655, 0.8916], ["O", 0.539, 0.0779, 0.0827], ["O", 0.4971, 0.0327, 0.4931], ["O", 0.9663, 0.6813, 0.7574]]}, "run_times": ["r²SCAN and HSE06 on the channel's crystal in our DFT code (4 atoms): 11 s on 16 vCPUs (Intel Xeon).", "melt, quench and vibrations of the glass with PET-MAD, 6 runs (110 atoms): 2,118 to 2,703 s each on 4 vCPUs (AMD EPYC).", "r²SCAN relaxation of the glass in our DFT code, 6 runs (110 atoms): 186 to 774 s each on 16 vCPUs (AMD EPYC, Intel Xeon).", "levels of the glass in our DFT code, once with HSE06 and twice with dielectric-dependent PBE0, 6 runs (110 atoms): 382 to 676 s each on 16 vCPUs (AMD EPYC, Intel Xeon).", "melt and quench of the insulator on the channel with PET-MAD, 10 runs (293 atoms): 808 to 1,729 s each on 16 vCPUs (AMD EPYC, Intel Xeon).", "r²SCAN relaxation of the stack in our DFT code, 10 runs (383 atoms): 372 to 898 s each on 16 vCPUs (AMD EPYC, Intel Xeon)."]}